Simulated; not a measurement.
{"formula": "Ir2GaAl", "space_group": "Fm-3m", "property": "relaxed structure and formation energy", "method": {"name": "r²SCAN", "program": "our DFT code", "known_error": "On alloys and other crystals with few anions or none in our tests, it missed measured formation enthalpies by 0.05 eV per atom and volumes by 1.5% on average. Its competing phases and elements may have used any of our builds. Put on one zero, their energies agreed within 0.13 meV per atom in nine of ten, but about one magnetic run in fifty ended in another state."}, "notes": ["A learned potential took the relaxation's first steps, and DFT finished it. No distortion of lower symmetry was looked for, except any that an order of spins or orbitals brings, so the crystal may be unstable against one.", "The values with spin–orbit coupling rest on a further run, with no atom moved. All the others leave it out. In our tests on six compounds, our DFT code and VASP differed by 0.01 eV per atom on average in the coupling's effect on the formation energy.", "The hull is built from a list of measured and predicted phases of these elements, in the same method. Most of those were relaxed by a learned potential and then loosely by DFT, which in a few left the potential's cell as it was.", "In our tests the cohesive energies of 22 transition metals missed by 0.4 eV per atom on average, and a compound carries its elements' errors in proportion.", "The states at the Fermi level are averaged over about 0.1 eV.", "The formation energy is relative to fcc Ir, α-Ga and fcc Al.", "The relaxed crystal is itself among the listed phases, one from the Materials Project."], "structure": {"cell": {"a": 6.017}, "sites": [["Ir", "8c", 0.25, 0.25, 0.25], ["Ga", "4a", 0, 0, 0], ["Al", "4b", 0.5, 0.5, 0.5]], "relaxed_in": "r²SCAN", "before_relaxation": {"source": "a calculated one from the Materials Project", "space_group": "Fm-3m", "cell": {"a": 6.021}, "sites": [["Ir", "8c", 0.25, 0.25, 0.25], ["Ga", "4a", 0, 0, 0], ["Al", "4b", 0.5, 0.5, 0.5]]}}, "values": {"formation_energy_eV_per_atom": -0.724, "energy_above_hull_meV_per_atom": 16, "cohesive_energy_eV_per_atom": 5.89, "band_gap_eV": 0.0, "states_at_fermi_level_per_eV_per_atom": 0.24, "unenhanced_sommerfeld_coefficient_mJ_per_K2_per_mol_of_atoms": 0.56, "density_g_per_cm3": 14.67, "volume_Å3_per_atom": 13.62, "magnetic_order": "none", "formation_energy_with_spin_orbit_eV_per_atom": -0.695, "band_gap_with_spin_orbit_eV": 0.0, "states_at_fermi_level_with_spin_orbit_per_eV_per_atom": 0.23, "dimensions_of_bonding": 3, "is_polar": false, "nearest_neighbours_Å": {"Ir–Al": 2.61, "Ir–Ga": 2.61}, "neighbours": {"Ir": "4 Ga at 2.61 Å, 4 Al at 2.61 Å and 6 Ir at 3.01 Å", "Ga": "8 Ir at 2.61 Å and 6 Al at 3.01 Å", "Al": "8 Ir at 2.61 Å and 6 Ga at 3.01 Å"}, "lowest_mixture_of_other_formulas": [{"formula": "IrAl", "space_group": "Pm-3m", "share_of_atoms": 0.5, "formation_energy_eV_per_atom": -1.037, "structure_is_from": "the Materials Project"}, {"formula": "IrGa", "space_group": "C2/m", "share_of_atoms": 0.5, "formation_energy_eV_per_atom": -0.441, "structure_is_by_analogy": true}], "energy_above_that_mixture_meV_per_atom": 16}, "notes_on_the_results": {"notes": ["The IrGa in the mixture lies 11 meV per atom below a measured form, which is in space group Pm-3m (COD 1523837).", "Another structure of this formula, one built by analogy with a form of Co₂GaAl, in space group P4/mmm, lies 4 meV per atom below the crystal, which counts as a tie, and has nearly the same volume.", "No lower state came from starting with parallel spins.", "Its electrons could fill whole bands, but these overlap the next by at least 1.23 eV."]}, "run_times": {"relaxation_and_ground_state": ["The learned potential PET-MAD, first guess at the structure, which DFT may not use (4 atoms): 7 s on 4 vCPUs (AMD EPYC).", "Our DFT code, r²SCAN single point, 4 runs (4 atoms): from 4 s (8×8×8 k-mesh, light settings) to 6 s (8×8×8 k-mesh, spin-polarised, light settings) on 4 vCPUs (AMD EPYC), summing to 21 s.", "Our DFT code, r²SCAN relaxation, 2 runs (4 atoms, 4 steps): 6 s (9×9×9 k-mesh) and 13 s (16×16×16 k-mesh) on 4 vCPUs (AMD EPYC).", "Our DFT code, r²SCAN single point with band energies (4 atoms, 9×9×9 k-mesh, bands at 145 k-points): 6 s on 4 vCPUs (AMD EPYC).", "Our DFT code, r²SCAN single point with density of states (4 atoms, 14×14×14 k-mesh): 8 s on 4 vCPUs (AMD EPYC).", "Our DFT code, r²SCAN+SOC single point with density of states (4 atoms, 14×14×14 k-mesh): 7 s on 16 vCPUs (AMD EPYC).", "Together these used 5.9 vCPU-minutes."]}}